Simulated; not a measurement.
{"material": "amorphous Ge₁₉Se₅₁S₃₀", "family": "infrared chalcogenide glasses", "design": {"base": "Se", "second": "Ge", "second_percent": 19, "third": "S", "third_percent": 30, "fourth": null, "fourth_percent": 0}, "nominal_atomic_percent": {"Ge": 19.0, "S": 30.0, "Se": 51.0}, "method": "One cell of this glass, which learned potentials quenched from the melt and DFT then relaxed. One cell's values scatter about the glass's. The melts were cooled under a load, which was chosen to bring six trial glasses near their measured densities. So fast a quench leaves more disorder than a real glass has, and the composition may really crystallise or unmix. VASP then calculated the cells in r²SCAN+rVV10 at one k-point, without spin. A cell counts as relaxed if no force is over 0.15 eV/Å. A learned potential proposes how the ions follow a strain or a field, and directions in which it slides are pinned. That can leave one cell's modulus a fifth too high. The moduli are Voigt's averages, an upper bound. Neighbours are counted within 0.4 Å of the sum of their covalent radii but not across four-membered rings, and their means are over the atoms. The mean bond length averages each kind of bond's median. The formation energy is from the elements' crystals and molecules, whose runs had their own cutoff and k-meshes, with no correction. The electrons' responses are plain r²SCAN's. The spectrum is of independent electrons on a finer mesh, with the empty bands raised by HSE06's shift. Tauc's line is fitted where α is 100,000 to 400,000 per cm. The index is at 1550 nm, from that spectrum alone. The index leaves out the defects' absorption, below the Tauc gap or under 0.25 eV in r²SCAN. A nearly gapless cell's index can be a fifth from the others'.", "check_against_measurements": {"summary": "Against measurements on chalcogenide films and glasses, this method's mean error, and its root-mean-square error in a change, were: density 3% low and 4% (32 cases, and 1 with no value); Young's modulus 14% low and 20% (32 cases); index 7% high and 11% (18 cases); dielectric constant κ 4% high and 24% (8 cases, and 2 with no value); Tauc gap 22% low and 29% (27 cases). Over amorphous materials of all sorts, they were 1% high and 2% for 50 bond lengths, and 1% high and 13% for 53 coordination numbers. Between like materials the Tauc gap did no better than predicting no change. There were too few cases to judge dielectric constant κ. No formation energy or thermal conductivity was compared.", "properties": {"density": {"bar": "met", "least_change_taken_as_resolved": "10%"}, "Young's modulus": {"bar": "missed, with an error in a change of 20%, against a bar of 13% and 44% for predicting no change", "least_change_taken_as_resolved": "22%"}, "refractive index": {"bar": "missed, with an error in a change of 11%, against a bar of 3.5% and 22% for predicting no change", "least_change_taken_as_resolved": "13%"}, "mean bond length": {"bar": "missed, with an error in a change of 2.7% among films, against a bar of 2% and 22% for predicting no change", "least_change_taken_as_resolved": "4%"}, "mean coordination number": {"bar": "missed, with an error in a change of 13% (15% among films), against a bar of 10% and 69% for predicting no change", "least_change_taken_as_resolved": "17%"}}, "failed": {"Tauc gap, between like materials": "an error in a change of 29%, against a bar of 9% and 24% for predicting no change"}}, "atoms_in_the_cell": {"Ge": 19, "S": 30, "Se": 51}, "density_g_per_cm3": 3.665, "youngs_modulus_gpa": 12.858, "mean_coordination": 2.38, "mean_bond_length_angstrom": 2.301, "formation_energy_ev_per_atom": -0.104, "bulk_modulus_gpa": 11.686, "shear_modulus_gpa": 4.883, "failures": [], "structure_from_the_learned_potential": {"cubic_cell_side_angstrom": 14.32, "positions_angstrom": {"Ge": [[8.898, 11.414, 5.986], [7.81, 0.511, 6.508], [13.341, 3.729, 10.202], [1.767, 6.588, 13.927], [4.3, 3.572, 9.587], [7.864, 8.732, 6.947], [3.971, 3.667, 13.107], [3.312, 9.299, 0.764], [3.299, 0.549, 10.806], [10.757, 11.35, 11.482], [12.752, 10.726, 8.587], [1.518, 10.602, 6.524], [13.341, 2.451, 13.751], [13.477, 0.521, 2.362], [12.822, 5.832, 12.877], [10.52, 1.598, 1.379], [5.822, 6.421, 8.378], [6.2, 0.821, 8.99], [1.622, 12.825, 3.885]], "S": [[2.407, 13.063, 1.798], [10.39, 9.968, 1.244], [3.446, 7.939, 13.321], [13.939, 10.339, 11.467], [0.177, 0.156, 4.298], [11.83, 7.286, 3.128], [11.765, 0.891, 8.202], [12.241, 13.089, 1.641], [4.98, 13.615, 10.028], [12.569, 6.249, 8.051], [6.12, 3.685, 13.687], [11.492, 12.275, 9.608], [3.97, 8.159, 2.629], [3.045, 1.877, 3.506], [6.286, 2.734, 10.144], [11.308, 1.513, 13.578], [11.778, 9.862, 6.765], [12.476, 10.819, 12.839], [4.707, 10.99, 0.406], [5.706, 9.019, 3.213], [5.729, 1.262, 6.849], [7.997, 10.753, 7.924], [9.429, 9.607, 10.952], [4.268, 4.903, 7.81], [0.477, 6.529, 12.091], [2.765, 2.008, 9.195], [2.101, 6.027, 4.665], [0.11, 2.517, 11.768], [0.796, 7.402, 5.268], [13.158, 9.067, 10.057]], "Se": [[7.66, 13.09, 4.888], [10.201, 13.7, 2.226], [8.637, 9.373, 4.816], [3.761, 1.314, 13.023], [4.363, 12.06, 2.297], [5.147, 2.141, 2.953], [7.295, 4.586, 4.485], [5.021, 9.85, 9.533], [11.177, 0.912, 6.097], [10.721, 6.746, 5.045], [2.781, 9.992, 10.161], [9.81, 6.298, 14.315], [2.787, 11.6, 11.902], [13.303, 2.515, 8.153], [5.737, 7.809, 6.497], [0.76, 10.675, 4.273], [11.483, 4.737, 11.22], [8.175, 6.363, 12.545], [11.922, 5.088, 6.162], [9.472, 12.939, 12.687], [0.11, 5.51, 8.867], [7.898, 9.804, 12.528], [6.433, 5.854, 13.987], [3.426, 13.344, 5.368], [11.504, 7.674, 13.541], [12.132, 2.383, 2.921], [2.829, 2.619, 5.611], [3.548, 5.029, 11.25], [2.552, 4.515, 0.5], [1.482, 13.397, 11.142], [11.793, 9.469, 2.952], [7.932, 5.297, 8.325], [8.334, 14.178, 8.737], [13.076, 4.547, 0.518], [8.366, 10.536, 1.758], [9.114, 4.633, 2.945], [5.448, 4.496, 3.083], [5.74, 7.791, 10.373], [8.536, 2.881, 1.463], [0.612, 1.104, 0.584], [1.083, 4.079, 5.37], [9.255, 2.247, 5.808], [11.234, 11.889, 6.0], [7.363, 12.045, 12.109], [0.625, 7.56, 1.466], [1.436, 8.331, 7.24], [9.193, 7.267, 8.304], [0.304, 12.054, 7.972], [3.803, 11.258, 6.405], [0.995, 9.813, 0.889], [7.305, 8.362, 1.775]]}}, "structure_relaxed_by_dft": {"cubic_cell_side_angstrom": 14.237, "positions_angstrom": {"Ge": [[8.807, 11.34, 5.943], [7.71, 0.535, 6.403], [13.23, 3.651, 10.128], [1.744, 6.593, 13.817], [4.234, 3.582, 9.547], [7.799, 8.636, 6.861], [3.968, 3.688, 13.068], [3.32, 9.273, 0.75], [3.2, 0.566, 10.767], [10.765, 11.28, 11.437], [12.699, 10.6, 8.52], [1.585, 10.478, 6.495], [13.269, 2.44, 13.708], [13.435, 0.542, 2.407], [12.761, 5.8, 12.766], [10.468, 1.592, 1.467], [5.745, 6.399, 8.325], [6.085, 0.802, 8.904], [1.639, 12.699, 3.883]], "S": [[2.39, 12.974, 1.771], [10.436, 9.924, 1.254], [3.432, 7.933, 13.192], [13.9, 10.095, 11.41], [0.189, 0.108, 4.348], [11.823, 7.245, 3.173], [11.624, 0.797, 8.096], [12.214, 13.028, 1.644], [4.835, 13.513, 9.925], [12.568, 6.143, 7.989], [6.109, 3.676, 13.703], [11.484, 12.189, 9.541], [3.99, 8.089, 2.577], [3.11, 1.908, 3.506], [6.203, 2.695, 10.103], [11.245, 1.469, 13.583], [11.706, 9.776, 6.673], [12.504, 10.771, 12.789], [4.72, 10.97, 0.372], [5.706, 8.982, 3.186], [5.643, 1.342, 6.773], [7.903, 10.646, 7.875], [9.438, 9.539, 10.894], [4.177, 4.889, 7.756], [0.509, 6.448, 11.946], [2.647, 2.057, 9.178], [1.709, 6.028, 4.471], [0.086, 2.44, 11.7], [0.525, 7.342, 5.397], [13.021, 8.911, 9.99]], "Se": [[7.536, 12.994, 4.825], [10.208, 13.603, 2.356], [8.571, 9.317, 4.734], [3.689, 1.329, 12.972], [4.37, 12.024, 2.276], [5.215, 2.23, 3.032], [7.329, 4.661, 4.523], [4.93, 9.815, 9.343], [11.054, 0.794, 5.993], [10.669, 6.74, 5.088], [2.703, 9.911, 10.038], [9.743, 6.356, 14.225], [2.74, 11.483, 11.818], [13.16, 2.423, 8.089], [5.683, 7.712, 6.38], [0.846, 10.509, 4.235], [11.387, 4.692, 11.136], [8.136, 6.325, 12.405], [11.791, 5.005, 6.148], [9.513, 12.842, 12.709], [0.187, 5.336, 8.782], [7.867, 9.745, 12.436], [6.413, 5.861, 13.892], [3.389, 13.274, 5.406], [11.471, 7.668, 13.425], [12.105, 2.429, 2.96], [2.722, 2.665, 5.587], [3.648, 5.097, 11.22], [2.556, 4.555, 0.543], [1.412, 13.304, 11.2], [11.795, 9.441, 2.967], [7.832, 5.232, 8.337], [8.224, 14.077, 8.627], [13.017, 4.559, 0.52], [8.394, 10.535, 1.714], [9.148, 4.648, 2.977], [5.488, 4.611, 3.113], [5.739, 7.818, 10.265], [8.495, 2.903, 1.525], [0.658, 1.133, 0.637], [0.911, 4.006, 5.141], [9.193, 2.22, 5.659], [11.157, 11.812, 5.959], [7.398, 11.999, 12.067], [0.609, 7.612, 1.423], [1.493, 8.221, 7.243], [9.125, 7.187, 8.228], [0.345, 11.928, 7.931], [3.864, 11.177, 6.373], [1.017, 9.862, 0.842], [7.319, 8.373, 1.72]]}}, "run_times": ["melt and quench on a learned NEP in LAMMPS, and an anneal on PET-MAD-S 1.6, 6 runs (100 atoms): 1,187 to 1,352 s each on 4 vCPUs (AMD EPYC).", "r²SCAN+rVV10 relaxation in VASP, 6 runs (100 atoms): 394 to 5,416 s each on 16 vCPUs (AMD EPYC, Intel Xeon).", "r²SCAN response to a field in VASP, with no result: 3,189 s on 16 vCPUs (Intel Xeon).", "r²SCAN+rVV10 elastic constants in VASP, with no result: 811 s on 16 vCPUs (Intel Xeon).", "HSE06 levels in VASP, 3 runs (100 atoms): 159 to 307 s each on 16 vCPUs (AMD EPYC).", "r²SCAN optical spectrum in VASP, 3 runs (100 atoms): 421 to 759 s each on 16 vCPUs (AMD EPYC, Intel Xeon).", "r²SCAN response to a field in VASP, 2 runs (100 atoms): 1,789 to 3,094 s each on 16 vCPUs (AMD EPYC).", "r²SCAN+rVV10 force constants in VASP, 2 runs (100 atoms): 752 to 780 s each on 16 vCPUs (Intel Xeon).", "r²SCAN+rVV10 elastic constants in VASP, 4 runs (100 atoms): 1,086 to 1,413 s each on 16 vCPUs (AMD EPYC, Intel Xeon)."]}